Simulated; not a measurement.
{"formula": "NiGa2O4", "space_group": "Imma", "property": "magnetic ground state among collinear orders", "method": {"name": "r²SCAN+U (U = 2.4 eV on Ni)", "program": "dft", "known_error": "On oxides and halides with a U in our tests, it told rightly whether a magnet has a net moment or is an antiferromagnet in 158 of 184, missed measured ordered moments by 0.3 μB on average, and gave an order to 10 of 11 that really have none. Its competing phases and elements may have used any of our builds. Put on one zero, their energies agreed within 0.13 meV per atom in nine of ten, but about one magnetic run in fifty ended in another state."}, "notes": ["The moments are spins alone, and a site's is that within a sphere whose radius is about 0.4 of its atom's shortest bond.", "A label such as O2 counts that element's sites, in the structure's order.", "In our tests on oxides of divalent Mn or Ni, the gap in r²SCAN with a U was mostly too narrow, by up to 1.8 eV.", "With a U, an order of the d orbitals can distort a crystal far more than it really does."], "caution": "Some of these results are doubtful; see the notes after them.", "structure": {"cell": {"a": 5.865, "b": 6.04, "c": 8.178}, "sites": [["Ni", "4e", 0, 0.25, 0.6334], ["Ga", "4a", 0, 0, 0], ["Ga", "4c", 0.25, 0.25, 0.25], ["O", "8h", 0, 0.0306, 0.2413], ["O", "8i", 0.2259, 0.25, 0.0069]], "relaxed_in": "r²SCAN+U (U = 2.4 eV on Ni)", "starting_structure": "a calculated one from the Materials Project"}, "values": {"magnetic_order": "antiferromagnetic", "kind_of_order_is_decided_in_this_method": true, "net_moment_μB_per_formula_unit": 0.0, "site_moments_μB": {"Ni": [1.68, -1.68], "O2": [0.04, -0.04]}, "list_of_orders": [{"order": "the ground state's order (spins opposed in all of the Ni–Ni pairs at 3.57 Å and none at 3.66 Å)", "energy_meV_per_magnetic_atom": -4.3}, {"order": "spins opposed in half of the Ni–Ni pairs at 3.57 Å and none at 3.66 Å", "energy_meV_per_magnetic_atom": -3.6}, {"order": "spins opposed in half of the Ni–Ni pairs at 3.57 Å and half at 3.66 Å", "energy_meV_per_magnetic_atom": -2.9}, {"order": "spins opposed in half of the Ni–Ni pairs at 3.57 Å and all at 3.66 Å", "energy_meV_per_magnetic_atom": -2.7}, {"order": "parallel spins", "energy_meV_per_magnetic_atom": 0}]}, "ground_state": {"method": "r²SCAN+U", "program": "dft", "energy_above_hull_meV_per_atom": 97}, "notes_on_the_results": {"notes": ["By their coarse meshes of k-points, the list's energies can be several meV off.", "The crystal's relaxation began in space group I4_1/amd with 14 atoms in the primitive cell, and didn't keep that symmetry.", "The crystal lies 97 meV per atom above another structure of this formula, one from OQMD in space group P4_122.", "Spins are opposed in all of the Ni–Ni pairs at 3.50 Å and in none at 3.73 Å. The spins form alternating (100) layers, 2.9 Å apart.", "This is the lowest state found from ten collinear starts. The list's distances and energies, per Ni, are from rougher runs with fewer k-points, on the structure relaxed from parallel spins. With the two compared states relaxed and with the full k-points, this state lies 9.3 meV per Ni below parallel spins. The list leaves out further states, from −2.6 up.", "The electrons with a U may settle in several states, and this is the lowest that a search found in this cell. The orbitals with a U have less symmetry than the starting structure, and the atoms were free to follow. A run that starts from free atoms' orbitals, with high parallel spins, ends instead in another insulating state. That lies 50 meV per atom above the lowest state that a search of the orbitals finds, with both on a starting guess that a learned potential had relaxed and DFT hadn't."]}}